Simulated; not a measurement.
{"formula": "Pt2SnO6", "space_group": "C2/m", "property": "lattice thermal conductivity", "of": {"temperature_K": 600}, "method": {"name": "the phonons' Boltzmann equation with three-phonon, four-phonon and isotope scattering, and wave-like tunnelling between branches, on forces from r²SCAN+rVV10", "program": "The DFT code, phono3py 4.13 and FourPhonon 1.3, with our own scripts for the force constants", "known_error": "In our test of r²SCAN+rVV10 near 300 K on 14 crystals of layers or chains, and none of molecules, it was typically a factor of 1.4 from the measured value, and mostly too high."}, "notes": ["The conductivity is a mean over directions, for the perfect lattice as it is at 0 K, whether or not that survives to this temperature.", "The force constants were fitted to the forces in 158 randomly displaced supercells, with Born charges found by perturbation theory with r²SCAN.", "Across weak bonds the value is the least sure: in three layered crystals, other random supercells moved it by 11 to 24%, and the ratio of the best direction to the worst by up to 37%.", "The strongest bonds set the cubic forces' share, which says little of a loosely held atom.", "The carriers' medians are weighted by the heat that each mode carries, and that of the free path needn't be the product of the other two. These medians follow whichever modes still carry the heat, so more scattering can raise them.", "The carriers' speed along a direction is only its part that way, and the figures that name no direction are of the mean.", "Branches are counted from the lowest at each wavevector.", "The phonons' mesh has 1,350 wavevectors, and a listed mode's share of the heat is that of all its equivalent wavevectors together. The modes nearest Γ also stand for the longer waves that the mesh misses, so their shares, and those of the lowest frequencies, depend on the mesh.", "Tunnelling between branches is in the conductivity, and is left out of the shares of the heat and of the medians.", "The grains' walls are taken to scatter every phonon. The values by axis within one grain include tunnelling.", "The crystal is taken as perfectly ordered, and any mixing of its elements on one kind of site, as in a solid solution, would usually lower the conductivity, and greatly if their masses differ widely.", "Wavevectors q are in the reciprocal axes of the conventional cell.", "The values leave out spin–orbit coupling.", "The remaining notes are on the crystal's structure and ground state.", "In our tests on compounds of Rh, Ir, Pd, Pt or Au with oxygen or a halogen, the gap in r²SCAN+rVV10 was typically 30 to 50% narrower than HSE06's, which may itself be too wide."], "caution": "Some of these results are doubtful; see the notes after them.", "structure": {"cell": {"a": 12.331, "b": 3.149, "c": 5.572, "beta": 92}, "sites": [["Pt", "4i", 0.3331, 0, 0.6625], ["Sn", "2a", 0, 0, 0], ["O", "4i", 0.1658, 0, 0.1089], ["O", "4i", 0.1727, 0, 0.57], ["O", "4i", 0.4928, 0, 0.7556]], "relaxed_in": "r²SCAN+rVV10", "starting_structure": "a calculated one from the Alexandria database"}, "values": {"conductivity_W_per_m_K": 26, "conductivity_by_axis_W_per_m_K": {"a": 18, "b": 44, "c": 15}, "principal_conductivities_W_per_m_K": [1.8, 32, 44], "isotopically_pure_conductivity_W_per_m_K": 26, "conductivity_in_100_nm_grains_W_per_m_K": 17, "conductivity_by_axis_within_one_100_nm_grain_W_per_m_K": {"a": 11, "b": 30, "c": 8.9}, "frequency_below_which_heat_is_carried_in_100_nm_grains_cm-1": {"50%": 136, "90%": 229}, "percent_of_heat_by_the_lowest_three_branches_in_100_nm_grains": 36, "lattice_thermal_diffusivity_mm2_per_s": 8.3, "isochoric_heat_capacity_MJ_per_m3_K": 3.14, "heat_carriers": {"median_free_path_nm": 37, "median_speed_km_per_s": 3.8, "median_lifetime_ps": 9.7, "percent_of_heat_capacity_that_carries_half_the_heat": 3.6}, "heat_carriers_along_the_best_direction": {"median_speed_km_per_s": 3.4, "median_lifetime_ps": 9.3, "percent_of_heat_capacity_that_carries_half_the_heat": 2.7}, "heat_carriers_along_the_worst_direction": {"median_speed_km_per_s": 1.2, "median_lifetime_ps": 24, "percent_of_heat_capacity_that_carries_half_the_heat": 0.3}, "frequency_below_which_heat_is_carried_cm-1": {"50%": 105, "90%": 218}, "percent_of_heat_by_frequency_cm-1": {"0 to 50": 20, "50 to 75": 15, "75 to 100": 13, "100 to 125": 11, "125 to 150": 8, "150 to 175": 8, "175 to 200": 10, "200 to 225": 8, "225 to 250": 3, "over 250": 4}, "percent_of_heat_by_branch": {"1": 6, "2": 18, "3": 22, "4": 14, "5": 10, "6": 11, "7 to 27": 19}, "modes_that_carry_the_most_heat": [{"branch": 3, "at": "q = (1/5, 0, 0)", "equivalent_wavevectors": 2, "frequency_cm-1": 26, "speed_km_per_s": 6.0, "lifetime_ps": 150, "percent_of_heat": 1.8}, {"branch": 3, "at": "q = (0, 0, 1/9)", "equivalent_wavevectors": 2, "frequency_cm-1": 30, "speed_km_per_s": 6.0, "lifetime_ps": 93, "percent_of_heat": 1.5}, {"branch": 3, "at": "q = (1/5, 1/15, 0)", "equivalent_wavevectors": 4, "frequency_cm-1": 53, "speed_km_per_s": 6.2, "lifetime_ps": 38, "percent_of_heat": 1.1}, {"branch": 2, "at": "q = (0, 1/15, 1/9)", "equivalent_wavevectors": 4, "frequency_cm-1": 35, "speed_km_per_s": 3.9, "lifetime_ps": 86, "percent_of_heat": 1.0}, {"branch": 3, "at": "q = (0, 1/15, 0)", "equivalent_wavevectors": 2, "frequency_cm-1": 46, "speed_km_per_s": 6.5, "lifetime_ps": 49, "percent_of_heat": 1.0}, {"branch": 2, "at": "q = (1/5, 1/15, 0)", "equivalent_wavevectors": 4, "frequency_cm-1": 32, "speed_km_per_s": 3.9, "lifetime_ps": 85, "percent_of_heat": 1.0}, {"branch": 3, "at": "q = (0, 1/15, 1/9)", "equivalent_wavevectors": 4, "frequency_cm-1": 53, "speed_km_per_s": 6.2, "lifetime_ps": 32, "percent_of_heat": 1.0}, {"branch": 3, "at": "q = (1/5, 1/15, −1/9)", "equivalent_wavevectors": 4, "frequency_cm-1": 48, "speed_km_per_s": 6.1, "lifetime_ps": 36, "percent_of_heat": 0.9}], "heat_capacity_weighted_anharmonic_linewidth_percent_of_frequency": 1.1, "cubic_forces_at_classical_thermal_displacements_percent_of_harmonic": 17, "four_phonon_percent_of_heat_carrying_phonons_scattering": 9, "tunnelling_percent_of_conductivity": 1}, "ground_state": {"method": "r²SCAN+rVV10", "program": "dft", "energy_above_hull_meV_per_atom": 116, "magnetic_order": "none"}, "notes_on_the_results": {"notes": ["The direction of the lowest principal value lies 41° from c.", "The conductivity would be 12% higher without four-phonon scattering, and 5% lower in the relaxation-time approximation.", "Our own correction for the longest sound waves, which phono3py's mesh samples poorly, gives 6% of the conductivity.", "By the fitted force constants, the lowest optical mode at Γ is 76 cm⁻¹, with 64% of its kinetic energy on Sn, 21% on Pt and 15% on O; and the lowest mode of the waves that double the cell, at q = (1, 0, 1/2), is 37 cm⁻¹, with 65% of its kinetic energy on Pt, 20% on Sn and 15% on O. Under 40 cm⁻¹ the fit can be off by tens of cm⁻¹, and can hide a weak instability. A mode can be low because its atoms are heavy, so these shares needn't show which atom is held most loosely.", "A separate calculation of its harmonic spectrum, by frozen waves, found no imaginary mode at its own wavevectors."]}, "run_times": {"this_property": ["Drawing of randomly displaced supercells: 2 s on 4 vCPUs (AMD EPYC).", "r²SCAN+rVV10 single point, 130 runs: from 6 s (45 atoms, 2×2×2 k-mesh) to 16 s (45 atoms, 24 k-points) on 16 vCPUs (AMD EPYC), summing to 22 min.", "r²SCAN+rVV10 single point, 32 runs (27 atoms, 18 k-points): 15 to 19 s each on 4 vCPUs (AMD EPYC), summing to 9.1 min.", "r²SCAN DFPT permittivity and Born charges with their ground state (9 atoms, 162 k-points, further k-points of its own for the field's response): 10 s on 16 vCPUs (AMD EPYC).", "phono3py and FourPhonon, phonon Boltzmann transport with three-phonon scattering and randomly sampled four-phonon processes, after a fit of force constants to given forces (9 atoms, 1,350 three-phonon q-points): 8.3 min on 16 vCPUs (AMD EPYC).", "Together these used 8.6 vCPU-hours."]}}